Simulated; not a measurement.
{"property": "capture of carriers at a defect's level", "host": "monoclinic HfO₂", "formula": "HfO2", "space_group": "P2_1/c", "defect": "Nb on a site of Hf next to an interstitial O", "symbol": "Nb_Hf–O_i", "level": "(+1/0)", "method": "Every value is calculated by DFT, and not measured, in our plane-wave PAW DFT code. Each is under its method's name: the screened hybrid HSE06; DD-r²SCAN, which is r²SCAN with a share of 1/ε∞ = 0.22 of unscreened exact exchange; the middle-range hybrid HISS; or plain r²SCAN, whose gap is too narrow. The cell has 144 sites, on r²SCAN's lattice, with one mean-value k-point and smooth cutoffs centred on 510 eV (HSE06 and HISS) and 540 eV (DD-r²SCAN and r²SCAN). Each charge's start came from a search of many sites, shapes and spins in r²SCAN and HSE06, on an earlier build, or from further HSE06 relaxations that bettered it. HSE06 relaxed those starts. To find two states that a downhill path joins, one charge's structure is then given the other charge and relaxed. Each method relaxed both states at those spins, and followed each along the line through the minima, with closed shells kept unpolarised. Lower electronic states were searched for at both minima's structures, and not at the other points. The points take a looser SCF tolerance than the default, which moved a test's energy by under 0.2 meV. Where the carrier leaves its orbital on the defect, the difference of the two curves is extended as a straight line. Levels have Kumagai and Oba's correction (Phys. Rev. B 89, 195205), and count from that method's own band edges. The ions beyond the cell are added, as a second vibration that a point charge displaces, to the relaxation energies, Huang–Rhys factors, light, barriers and cross-sections. Cross-sections follow Alkauskas, Yan and Van de Walle (Phys. Rev. B 90, 075202), on each method's anharmonic curves. All take HSE06's electron–phonon coupling with the bands within 26 meV of the edge, uncorrected for the cell's charge, and a point charge's Sommerfeld factor at HSE06's harmonic mean mass. That analysis is by our own code. There is no spin–orbit coupling, dispersion term, vibrational entropy or narrowing of the gap by vibrations.", "lab_check": {"result": "This kind missed most of the marks that were set before it was compared with measurements. Only its levels passed. The figures are HSE06's, mostly for Si, Ge and GaN, and no gate oxide or silicon nitride was checked.", "levels": "Passed in HSE06 and DD-r²SCAN, and missed in the other two. 55 of 57 were found, and missed by 0.13 eV on average (10% of the gap), and by up to 0.67. DD-r²SCAN's missed by 0.13, HISS's by 0.18 and r²SCAN's by 0.28. Differences within a host missed by 0.14 eV, which is 90% of their mean size, though those over 0.2 eV had the right sign in 93% of pairs. The only three in oxides (Ga₂O₃ and ZnO) were all about 0.4 eV too shallow (34 to 71% of their depth). HSE06's gaps of GaN and AlN are 8% too narrow, and the other hybrids' 5 to 16% too wide. Oxides' gaps may be further off.", "relaxation_energies": "Missed. 20 were too large by 0.17 eV on average (53% of the measured mean), as an offset and not a factor, and the other hybrids' were larger still. In GaN about 0.07 eV of that comes from how the measured ones are defined. Changes within a host were good to 28%, and those over 0.1 eV had the right sign in 96% of pairs. Ten phonon energies were 37% too low, largely as they leave out the ions beyond the cell.", "light": "Missed. All 16 energies were too low, by 0.45 eV on average (17%; DD-r²SCAN's missed by 12% and HISS's by 11%) and by up to 1.3 in ZnO, though changes over 0.2 eV within a host all had the right sign. Ten widths in GaN were within 11% on average, but their order was unreliable.", "cross_sections": "Missed badly. 30 of 44 got a value. The 16 that release under three times their relaxation energy were off by a median factor of 10, and by up to 10⁵. The other 14 were off by a median factor of about 6,000, and by up to 10¹⁰ or more, nearly all too low, as were all 7 at attractive centres.", "barriers": "Missed. The cross-sections' own had a value for only 11, which missed by 0.02 eV on average, or as much as their size. Of the 16 classical barriers on the curves, 8 were under 0.1 eV, and the rest were 0.12 to 2.3 eV. So a high barrier or a small cross-section here doesn't show that the real capture is slow."}, "known_error": "A random sample, of 69 levels of 25 defects, was repeated in HSE06 in a cell about twice as large, at one k-point. In gaps over 2 eV the levels moved by 0.3% of the gap on average, the relaxation energies by 1.5% of their mean and the barriers by 5% of theirs. In narrower gaps those were 1.3%, 7% and 27%, the last mostly in a few cases. Cross-sections typically moved under twofold, but at worst by over 10⁵ (in Ge). By the later, fuller set of those repeats, about one in nine distances between the minima, and one in seven Huang–Rhys factors, moved by 10% or more. Searching 26 crossings in all coordinates changed their barriers by about 20% of their mean, and lowered 5 by over 0.1 eV. In a small cell, VASP's HSE06 repeated 172 sums of the two relaxation energies to 0.3% of their mean in the wider gaps, and to 0.5% in the narrower. In one more it ended in another electronic state, and was 55% higher. A barrier that rests on an extended curve is rough. Searching 61 defects again, with three times the random moves, found a lower state at 7 of their 183 stable charges (4%).", "definitions": "Q is the mass-weighted distance along the straight line from the higher charge's minimum (x = 0) to the lower's (x = 1). A charge's relaxation energy is its energy at the other's structure above its own minimum. Its phonon energy is from the cell's curvature along Q about that minimum, and its Huang–Rhys factor counts the phonons in its relaxation. A barrier on the curves is the least classical energy at which the two states meet, with the carrier at its band's edge. Tunnelling or a crossing off the line can make a real activation energy far lower, and a repulsive centre's field adds to it. Marcus's is (released − λ)²/4λ, for the mean relaxation energy λ, where the two are within twofold. A capture is inverted if it releases more than the final charge's relaxation energy. Light's energies are vertical ones, between the level and that band's edge. They're given where they lie in the gap and both charges keep the carrier on the defect, and don't show that it glows. A width is at half height, for a Gaussian. It takes one vibration along the line for all those in the cell, and so is narrower than they would give wherever soft and stiff ones both take part. A cross-section is for direct capture by many phonons alone, into one final structure, and is the coefficient over √(3kT/m), with the density-of-states mass. It leaves out capture through excited or hydrogen-like states, other vibrations, Auger capture and light, so a real one can be far larger. The carrier is taken to be in its band, though many oxides trap holes by themselves. A host's atom between the sites, with an empty site beside it, has sometimes just swung aside by about 1 Å, with its bonds whole. A small v is a vacancy.", "notes_with_values_in_HSE06_unless_they_name_another_method": ["In this host HSE06 traps a hole with no defect, about 0.11 eV from its band's edge. So a defect binds one only by as much as its level is deeper than that.", "Some of these results are doubtful; see the notes after them."], "band_gap_eV": {"HSE06": 5.72, "DD-r²SCAN": 6.58, "HISS": 6.58, "r²SCAN": 4.59}, "level_above_valence_band_eV": {"HSE06": 2.63, "DD-r²SCAN": 2.95, "HISS": 3.24, "r²SCAN": 1.67}, "distance_between_the_minima_u½Å": {"HSE06": 5.94, "DD-r²SCAN": 5.94, "HISS": 5.91, "r²SCAN": 6.09}, "longest_move_of_an_atom_Å": {"HSE06": 0.89, "DD-r²SCAN": 0.9, "HISS": 0.92, "r²SCAN": 0.89}, "part_of_each_relaxation_energy_from_ions_beyond_the_cell_eV": 0.28, "states": [{"charge": 1, "net_spin_μB": 0, "structure_in_HSE06": "One Nb lies on a 7-fold site of Hf, with 7 O at 1.92 to 2.25 Å. One O lies 0.75 Å from a 3-fold site of O, with 1 O at 1.45 Å and 3 Hf at 2.15 to 2.32 Å. Those two atoms are 4.31 Å apart.", "relaxation_energy_eV": {"HSE06": 2.83, "DD-r²SCAN": 2.94, "HISS": 3.34, "r²SCAN": 2.13}, "phonon_energy_meV": {"HSE06": 36, "DD-r²SCAN": 37, "HISS": 39, "r²SCAN": 34}, "Huang_Rhys_factor": {"HSE06": 73.0, "DD-r²SCAN": 76.0, "HISS": 82.0, "r²SCAN": 58.0}}, {"charge": 0, "net_spin_μB": 1, "structure_in_HSE06": "One O lies between the sites, with 5 O at 2.03 to 2.64 Å and 3 Hf at 2.11 to 2.35 Å. One Nb lies on a 7-fold site of Hf, with 7 O at 1.93 to 2.33 Å. Those two atoms are 3.67 Å apart.", "relaxation_energy_eV": {"HSE06": 2.07, "DD-r²SCAN": 2.15, "HISS": 1.92, "r²SCAN": 2.32}, "phonon_energy_meV": {"HSE06": 28, "DD-r²SCAN": 28, "HISS": 29, "r²SCAN": 27}, "Huang_Rhys_factor": {"HSE06": 67.0, "DD-r²SCAN": 70.0, "HISS": 60.0, "r²SCAN": 80.0}}], "electron_capture": {"reaction": "Nb_Hf–O_i(+1) + e⁻ → Nb_Hf–O_i(0)", "centre": "attractive", "energy_released_eV": {"HSE06": 3.09, "DD-r²SCAN": 3.63, "HISS": 3.34, "r²SCAN": 2.92}, "barrier_rests_on_an_extended_curve_in": "HSE06, DD-r²SCAN, HISS and r²SCAN", "barrier_on_the_curves_eV": {"HSE06": 0.05, "DD-r²SCAN": 0.01, "HISS": 0.08, "r²SCAN": 0.0}, "Marcus's_barrier_eV": {"HSE06": 0.04, "DD-r²SCAN": 0.12, "HISS": 0.05, "r²SCAN": 0.05}, "emitted_light_eV": {"HSE06": 1.01, "DD-r²SCAN": 1.48, "HISS": 1.41, "r²SCAN": 0.59}, "absorbed_light_that_frees_the_carrier_eV": {"DD-r²SCAN": 6.57}, "doubts_on_the_cross_section": "The coupling along the line is very weak, as it is where symmetry forbids it, so other vibrations, or a band just past the edge, may carry the capture. An attractive centre often captures much faster through its hydrogen-like states.", "direct_multiphonon_cross_section_at_300_K_cm²": {"HSE06": 1.9e-16, "DD-r²SCAN": 7.7e-16, "HISS": 6.2e-17, "r²SCAN": 1.7e-15}, "its_range_among_the_hybrids_in_decades": 1.1, "in_HSE06": {"coupling_eV_per_u½Å": 0.0015, "coupling_taken_at": "Nb_Hf–O_i(0)", "Sommerfeld_factor_at_300_K": 10.0, "coefficient_at_300_K_cm³_per_s": 1.8e-09, "cross_section_cm²": {"150 K": 2.2e-16, "450 K": 1.7e-16}, "its_activation_energy_near_300_K_eV": 0.0}}, "hole_capture": {"reaction": "Nb_Hf–O_i(0) + h⁺ → Nb_Hf–O_i(+1)", "centre": "neutral", "energy_released_eV": {"HSE06": 2.63, "DD-r²SCAN": 2.95, "HISS": 3.24, "r²SCAN": 1.67}, "barrier_on_the_curves_eV": {"HSE06": 0.01, "DD-r²SCAN": 0.0, "HISS": 0.0, "r²SCAN": 0.08}, "Marcus's_barrier_eV": {"HSE06": 0.0, "DD-r²SCAN": 0.02, "HISS": 0.03, "r²SCAN": 0.04}, "absorbed_light_that_frees_the_carrier_eV": {"HSE06": 4.71, "DD-r²SCAN": 5.1, "HISS": 5.16, "r²SCAN": 3.99}, "no_cross_section": "No usable electron–phonon coupling was obtained."}, "agreement_between_methods": {"the_level_lies": {"in the gap's lower half": "HSE06, DD-r²SCAN, HISS and r²SCAN"}, "the_lower_barrier_on_the_curves_is": {"neither, within 0.05 eV or both too high": "HSE06 and DD-r²SCAN", "the hole's": "HISS", "the electron's": "r²SCAN"}, "the_electron's_capture_is": {"inverted": "HSE06, DD-r²SCAN, HISS and r²SCAN"}, "the_hole's_capture_is": {"not inverted": "HSE06, HISS and r²SCAN", "inverted": "DD-r²SCAN"}, "range_of_λ_among_the_hybrids_as_percent_of_its_mean": 7}, "atoms_in_HSE06": {"orbital_that_takes_the_carrier": "By Löwdin's projections at x = 0.5 and one k-point, which can make like atoms differ, it has 44% on O1 (mostly p) and 43% on O2 (mostly p), and 1% on the half of the atoms that is furthest from the defect.", "bonds_and_near_distances_that_change_most_Å_from_+1_to_0": ["Hf3–O1 2.316 → 3.110", "Hf4–O1 3.031 → 2.352", "O2–O1 1.451 → 2.034", "Hf1–O2 2.278 → 2.132", "O2–Hf2 2.345 → 2.208", "Hf1–O12 2.153 → 2.274"], "columns": "atom | place at x = 0, in Å from the defect's middle | move to x = 1, in Å | moments at x = 0 and 1, in μB | Bader charges likewise", "nearest_atoms": ["O1 | -0.29 -0.44 -2.09 | 0.13 0.64 0.60 | 0.00 0.55 | -0.73 -0.98", "Nb1 | 0.29 0.44 2.09 | -0.01 -0.06 0.05 | 0.00 0.00 | 2.96 2.94", "O2 | 0.34 -1.51 -2.85 | -0.16 0.15 0.09 | 0.00 0.37 | -0.73 -1.13", "O3 | -0.85 -0.93 2.79 | -0.07 0.05 0.18 | 0.00 0.00 | -1.27 -1.27", "O4 | -1.30 1.55 1.81 | 0.05 -0.01 -0.03 | 0.00 0.00 | -1.29 -1.29", "O5 | -0.44 -0.21 0.34 | -0.14 -0.29 0.29 | 0.00 0.02 | -1.29 -1.26", "O6 | 0.93 1.90 3.41 | 0.01 0.00 0.03 | 0.00 0.00 | -1.36 -1.38", "O7 | 1.82 -0.59 1.14 | -0.01 0.05 0.01 | 0.00 0.00 | -1.36 -1.35", "Hf1 | 1.22 0.56 -3.24 | -0.10 -0.04 0.09 | 0.00 0.00 | 2.77 2.77", "O8 | 1.42 -0.54 3.67 | -0.01 -0.02 0.02 | 0.00 0.00 | -1.37 -1.37", "Hf2 | 0.76 -1.69 -0.55 | -0.07 0.07 -0.08 | 0.00 0.00 | 2.78 2.77", "O9 | 1.37 1.99 0.86 | -0.01 0.00 -0.01 | 0.00 0.00 | -1.39 -1.39", "Hf3 | -1.74 -2.13 -2.75 | -0.01 -0.02 -0.03 | 0.00 0.00 | 2.77 2.77", "O10 | -0.48 1.70 -3.55 | -0.04 0.00 -0.01 | 0.00 0.00 | -1.35 -1.35", "Hf4 | -2.14 0.90 -0.10 | 0.16 -0.07 -0.05 | 0.00 0.01 | 2.78 2.79", "O11 | -0.95 2.37 -0.85 | -0.06 0.13 0.07 | 0.00 0.03 | -1.36 -1.34", "O12 | 2.28 2.04 -4.38 | 0.00 0.00 0.01 | 0.00 0.00 | -1.40 -1.41"]}, "curves_in_HSE06": {"columns": "x | Q in u½Å | the cell's energy in eV above its own minimum, of Nb_Hf–O_i(+1) | of Nb_Hf–O_i(0). Brackets mark a point that the curve leaves out, as one charge's electrons are changing their state there or before it, and a dash one that wasn't obtained.", "points": ["-0.58 | -3.46 | 2.611 | (4.411)", "-0.44 | -2.63 | 1.422 | (3.220)", "-0.31 | -1.81 | 0.627 | (2.423)", "-0.17 | -1.00 | 0.177 | (1.970)", "0.00 | 0.00 | 0.000 | (1.790)", "0.12 | 0.74 | 0.080 | (1.863)", "0.25 | 1.48 | 0.293 | (1.987)", "0.38 | 2.23 | 0.602 | 1.392", "0.50 | 2.97 | 0.973 | 0.870", "0.62 | 3.71 | 1.374 | 0.479", "0.75 | 4.45 | 1.779 | 0.209", "0.88 | 5.20 | 2.170 | 0.052", "1.00 | 5.94 | 2.544 | 0.000", "1.21 | 7.16 | 3.151 | 0.138", "1.43 | 8.48 | (3.809) | 0.587", "1.68 | 9.96 | – | 1.285", "2.02 | 11.97 | – | 2.708"]}, "host_crystal": {"primitive_cell_Å": ["5.1136 0.0000 -0.0068", "0.0000 5.1816 0.0000", "-0.8647 0.0000 5.2237"], "supercell_matrix": [[-1, 2, -1], [1, 2, 1], [2, -1, -1]], "nearest_image_Å": 12.4, "means_over_directions_in_r²SCAN": {"optical_permittivity": 4.55, "static_permittivity": 17.6, "mean_longitudinal_optical_phonon_meV": 83}, "masses_of_one_band_and_valley_in_HSE06": {"electron": {"density_of_states": 1.6, "harmonic_mean": 1.3}, "hole": {"density_of_states": 3.1, "harmonic_mean": 2.7}}}, "notes_on_the_results": {"notes_with_values_in_HSE06_unless_they_name_another_method": ["At the other charge's structure Nb_Hf–O_i(+1) has a lower electronic state than the one whose values are given: by 0.13 eV in HSE06 (net spin 0 μB), 0.26 eV in DD-r²SCAN (net spin 0 μB), 0.35 eV in HISS (net spin 0 μB) and 0.15 eV in r²SCAN (net spin 2 μB).", "In Nb_Hf–O_i(+1) the parts have moved apart.", "Nb_Hf–O_i(0) is never the lowest charge (a negative U), by at least 0.33 eV: +1 and -1 are equal at 2.08 eV from the valence band's edge.", "In HSE06, DD-r²SCAN, HISS and r²SCAN the carrier changes its orbital on the defect between the minima. The curves keep to one orbital, so barriers beyond that change are less sure.", "In HSE06, DD-r²SCAN, HISS and r²SCAN an atom moves by over 0.6 Å, so one straight vibration describes the change only roughly."]}, "run_times": ["HSE06 relaxation and search for lower electronic states in our DFT code, 3 runs (145 atoms): 29 to 47 s each on one H100.", "HSE06 in our DFT code: both charges' relaxations, the points of both curves, and the searches for lower electronic states (145 atoms): 385 s on one H100.", "HSE06 relaxation of the perfect supercell, and band edges in the primitive cell, in our DFT code (144 atoms): 19 s on one H200.", "HSE06 electron–phonon couplings with the band edges in our DFT code (145 atoms): 154 s on one H100.", "DD-r²SCAN in our DFT code: both charges' relaxations, the points of both curves, and the searches for lower electronic states (145 atoms): 413 s on one H100.", "DD-r²SCAN relaxation of the perfect supercell, and band edges in the primitive cell, in our DFT code (144 atoms): 17 s on one H200.", "HISS in our DFT code: both charges' relaxations, the points of both curves, and the searches for lower electronic states (145 atoms): 411 s on one H100.", "HISS relaxation of the perfect supercell, and band edges in the primitive cell, in our DFT code (144 atoms): 49 s on one H200.", "r²SCAN in our DFT code: both charges' relaxations, the points of both curves, and the searches for lower electronic states (145 atoms): 1,899 s on 32 vCPUs (AMD EPYC 9755).", "r²SCAN relaxation of the perfect supercell, and band edges in the primitive cell, in our DFT code (144 atoms): 20 s on 32 vCPUs (AMD EPYC)."]}